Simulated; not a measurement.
{"formula": "Rb2UTe2Se", "space_group": "C2/m", "property": "magnetic ordering temperature, exchange couplings and magnons", "method": {"name": "r²SCAN linear response, with a classical Monte Carlo", "program": "The DFT code and UppASD 6.0.2", "known_error": "Our tests had too few crystals with such spins to give its error."}, "notes": ["These values belong to the calculated collinear order, which may well not be the real one, and another order would have others.", "The spins are turned slightly, with all the electrons free to relax, and the energy is mapped on E = −Σ J e·e over pairs of unit vectors, so a positive J favours parallel spins.", "The response is on a k-mesh of 36 points, with 252 empty bands and a smearing of 0.05 eV.", "The Curie–Weiss temperature is much rougher than an ordering temperature, and can have the wrong sign where couplings compete.", "With the same couplings, quantum spins S would have mean-field and Curie–Weiss temperatures (S + 1)/S times as large as these classical ones.", "The remaining notes are on the crystal's structure and ground state.", "A partly filled 5f shell has several states in r²SCAN, and a calculation can end in one that is up to 0.1 eV per atom above the lowest, with another gap and another ranking of the magnetic orders.", "The ground state's moments on uranium are the spins alone, without the orbital moments that spin–orbit coupling brings. The real moments on uranium, and their order, may be quite different, or they may vanish.", "r²SCAN+rVV10 can choose the wrong magnetic order, or give one to a crystal that really has none."], "caution": "Some of these results are doubtful; see the notes after them.", "structure": {"cell": {"a": 8.027, "b": 13.695, "c": 8.558, "beta": 107.45}, "sites": [["Rb", "2a", 0, 0, 0], ["Rb", "2d", 0, 0.5, 0.5], ["Rb", "4g", 0, 0.36, 0], ["U", "4h", 0, 0.1589, 0.5], ["Te", "8j", 0.2414, 0.1892, 0.2836], ["Se", "4i", 0.1844, 0, 0.6929]], "relaxed_in": "r²SCAN+rVV10", "starting_structure": "a calculated one, made by putting other elements into a structure from the Materials Project or the Crystallography Open Database and relaxing it with the learned potential PET-OMat"}, "values": {"neel_temperature_K": null}, "ground_state": {"method": "r²SCAN+rVV10", "program": "dft", "energy_above_hull_meV_per_atom": 0, "magnetic_order": "antiferromagnetic"}, "notes_on_the_results": {"notes": ["Because of the f moments of U, none of the figures below is given as a value.", "In this calculation it is an insulator, with a gap of 0.36 eV. That is judged on a k-mesh, between whose points so narrow a gap may close. Its spins are U 2.02 μB, with what they induce around them. Spin–orbit coupling is left out, and the functional describes the f moments of U badly, so what follows may be far from the truth.", "The chief couplings in meV, each with the first atom's number of such neighbours and how their spins lie: U–U +22.3 (1 at 4.35 Å, opposed), +45.9 (2 at 4.73 Å, parallel), −2.1 (4 at 7.94 Å, opposed), −0.06 (2 at 10.78 Å, opposed).", "All of one atom's couplings add up to: U +76.8 meV. In such a sum each counts as positive where it favours this order. The model fades them out between 7 and 14 Å, and each sum is of the faded ones, though the chief couplings are given whole. In the model, parallel spins lie 13 meV per spin below this order, with the structure held.", "Cooled in UppASD, the model ends in another collinear order, 13 meV per spin below this order. That gain is 25.3% of the cooled state's energy. In that state the U–U pairs at 4.35 Å that are opposed in this order have a mean cosine of +1.00, and the U–U pairs at 7.94 Å that are opposed in this order have a mean cosine of +1.00.", "In a classical Monte Carlo (UppASD) the cooled state orders at 109 K, against 398 K in mean field. That state isn't the collinear order that was calculated. Couplings from small turns may not hold so far from the calculated order, so they suggest only that turning some spins would lower it. In one direction its order has next to no stiffness, since its layers or chains are hardly coupled or since couplings cancel, and a lone layer or chain of such spins never quite orders. So the Monte Carlo's figure is only an estimate: the temperature at which the order spreads across the finite sample that was simulated, or across one of its layers. Whether and where the real crystal orders would depend on its anisotropy and on quantum fluctuations, which are left out. The Curie–Weiss temperature is +397 K for these classical spins.", "The remaining notes are on the crystal's structure and ground state.", "Against the structure on which the magnetic orders were first compared, the lowest one's relaxation strains the crystal by up to 1.3% and shifts atoms by up to 0.04 Å.", "r²SCAN puts the filled 5f levels of uranium too high and the empty ones too low, so the real gap may be much wider than r²SCAN's. Spin–orbit coupling, which is left out, splits the 5f bands of uranium, and may change the band gap markedly."]}, "run_times": {"this_property": ["r²SCAN single point (24 atoms, 24 k-points, spin-polarised, light settings): 20 s on 16 vCPUs (Intel Xeon).", "r²SCAN single point with exchange couplings (24 atoms, 36 k-points, spin-polarised): 13 min on 32 vCPUs (Intel Xeon).", "UppASD, classical Heisenberg Monte Carlo temperature scan with the model's ground state (4 spins and 108 couplings per cell, supercells of some thousands of spins): 79 s on 16 vCPUs (AMD EPYC).", "Together these used 7.4 vCPU-hours."]}}